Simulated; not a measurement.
{"formula": "WRhIr4", "space_group": "Cmmm", "property": "Bader charges", "method": {"name": "r²SCAN, with Bader's analysis of the density", "program": "our DFT code", "known_error": "In our tests on over 100 crystals, our DFT code's and VASP's mean charges of an element differed by 0.01 e in the median, and by about 0.3 e at most, in perchlorates, where our DFT code's match a calculation with all the electrons."}, "notes": ["A Bader charge is not an oxidation state: in a salt it's usually smaller, and in an alloy it also counts how the atoms share the space.", "Our own script averages the atoms' charges, and gives any maximum of the density on a bond between two like atoms of a non-metal or metalloid to those atoms.", "Electrons between the atoms, as in an electride, count as an atom's unless the density has a maximum there.", "The values leave out spin–orbit coupling."], "structure": {"cell": {"a": 3.856, "b": 11.497, "c": 3.879}, "sites": [["W", "2a", 0, 0, 0], ["Rh", "2c", 0.5, 0, 0.5], ["Ir", "4i", 0, 0.3405, 0], ["Ir", "4j", 0, 0.1669, 0.5]], "relaxed_in": "r²SCAN", "starting_structure": "a calculated one from the Alexandria database"}, "values": {"mean_charges_e": {"W": 1.35, "Rh": -0.15, "Ir": -0.3}, "mean_basin_volumes_Å3": {"W": 11.9, "Rh": 13.2, "Ir": 15.2}}, "ground_state": {"method": "r²SCAN", "program": "our DFT code", "energy_above_hull_meV_per_atom": 26, "magnetic_order": "none"}, "run_times": {"this_property": ["Our DFT code, r²SCAN single point with Bader charges (6 atoms, 972 k-points): 22 s on 4 vCPUs (AMD EPYC)."]}}